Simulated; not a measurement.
{"formula": "AgBS2", "space_group": "I-42d", "property": "relaxed structure and formation energy", "method": {"name": "r²SCAN", "program": "dft", "known_error": "On compounds other than oxides and halides in our tests, it missed measured formation enthalpies by 0.06 eV per atom and volumes by 1.6% on average. Its competing phases and elements may have used any of our builds. Put on one zero, their energies agreed within 0.13 meV per atom in nine of ten, but about one magnetic run in fifty ended in another state."}, "notes": ["A learned potential took the relaxation's first steps, and DFT finished it. No distortion of lower symmetry was looked for, except any that an order of spins or orbitals brings, so the crystal may be unstable against one.", "The hull is built from a list of measured and predicted phases of these elements, in the same method. Most of those were relaxed by a learned potential and then loosely by DFT, which in a few left the potential's cell as it was.", "In our tests the cohesive energies of 22 transition metals missed by 0.4 eV per atom on average, and a compound carries its elements' errors in proportion.", "The formation energy is relative to fcc Ag, α-rhombohedral B and orthorhombic S₈.", "r²SCAN puts Cu's and Ag's filled d levels too high, so such a compound's gap is typically 0.6 to 1.1 eV too narrow, and can close."], "values": {"formation_energy_eV_per_atom": -0.328, "energy_above_hull_meV_per_atom": 44, "cohesive_energy_eV_per_atom": 4.07, "band_gap_eV": 2.35, "gap_is_direct": false, "least_direct_gap_eV": 2.52, "density_g_per_cm3": 4.7, "volume_Å3_per_atom": 16.14, "magnetic_order": "none", "dimensions_of_bonding": 3, "is_polar": false, "nearest_neighbours_Å": {"B–S": 1.95, "Ag–S": 2.55}, "neighbours": {"Ag": "4 S at 2.55 Å [AgS₄, with angles of 100 and 131°]", "B": "4 S at 1.95 Å", "S": "2 B at 1.95 Å (126° apart) and 2 Ag at 2.55 Å"}, "shortest_distances_of_other_pairs_Å": {"Ag–Ag": 3.48}, "lowest_mixture_of_other_formulas": [{"formula": "Ag3BS3", "space_group": "C2/c", "share_of_atoms": 0.583, "formation_energy_eV_per_atom": -0.27, "structure_is_by_analogy": true}, {"formula": "B2S3", "space_group": "Cm", "share_of_atoms": 0.417, "formation_energy_eV_per_atom": -0.5, "structure_is_from": "our own calculations"}], "energy_above_that_mixture_meV_per_atom": 38}, "structure": {"cell": {"a": 5.499, "c": 8.539}, "sites": [["Ag", "4a", 0, 0, 0], ["B", "4b", 0, 0, 0.5], ["S", "8d", 0.3397, 0.25, 0.125]], "relaxed_in": "r²SCAN", "before_relaxation": {"source": "a calculated one from the Alexandria database", "space_group": "I-42d", "cell": {"a": 5.502, "c": 8.654}, "sites": [["Ag", "4a", 0, 0, 0], ["B", "4b", 0, 0, 0.5], ["S", "8d", 0.3404, 0.25, 0.125]]}}, "notes_on_the_results": {"notes": ["Through its 4 S, Ag shares corners with 4 Ag (Ag–S–Ag 86°) and 8 B. Through its 4 S, B shares corners with 8 Ag and 4 B (B–S–B 126°).", "The crystal lies 44 meV per atom above another structure of this formula, one built by analogy with a form of NaBS₂, in space group R3c. That structure has a formation energy of −0.371 eV per atom and 21.3 Å³ per atom, and is listed with 24 atoms in its primitive cell. On its own mesh of k-points, that structure's gap is 2.3 eV in r²SCAN.", "The relaxed crystal is itself among the listed phases, one built by analogy with a form of CuBS₂.", "No moments survive from a start with parallel spins.", "The band gap is indirect, from a point near k = (0.64, 0, 0) to Γ. The least direct gap lies at Γ. Here k is in the reciprocal axes of the conventional cell."]}, "run_times": {"relaxation_and_ground_state": ["The learned potential PET-MAD, first guess at the structure, which DFT may not use (8 atoms): 11 s on 4 vCPUs (AMD EPYC).", "r²SCAN single point, 2 runs (8 atoms): 5 s (75 k-points, spin-polarised) and 7 s (7×7×7 k-mesh) on 4 vCPUs.", "r²SCAN relaxation (8 atoms, 75 k-points, 4 steps): 6 s on 4 vCPUs (Intel Xeon 6975P-C).", "r²SCAN single point with band energies, 3 runs (8 atoms, 75 k-points): from 5 s (bands at 20 k-points) to 8 s (bands at 62 k-points) on 4 vCPUs, summing to 19 s.", "Together these used 3.2 vCPU-minutes."]}}